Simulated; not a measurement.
{"formula": "Sc4SBr6", "space_group": "Pbam", "property": "band gap", "method": {"name": "HSE06, without phonons or spin–orbit coupling", "program": "dft", "known_error": "In our tests HSE06 closed several narrow gaps, of up to 0.3 eV, and an optical one of 0.75 eV. A zero can also be false where the real crystal has a lower symmetry."}, "notes": ["The calculation keeps the crystal's symmetry, so it could miss a gap that needs orbitals or charges to order, or atoms to pair."], "structure": {"cell": {"a": 12.249, "b": 12.855, "c": 3.785}, "sites": [["Sc", "4g", 0.1246, 0.1488, 0], ["Sc", "4h", 0.1056, 0.9199, 0.5], ["S", "2a", 0, 0, 0], ["Br", "4g", 0.2378, 0.8252, 0], ["Br", "4h", 0.0153, 0.2594, 0.5], ["Br", "4h", 0.238, 0.5731, 0.5]], "relaxed_in": "r²SCAN+rVV10", "starting_structure": "a guess, made by putting other elements into another crystal's structure, and relaxing or resizing it with learned potentials"}, "values": {"band_gap_eV": 0.0}, "ground_state": {"method": "r²SCAN+rVV10", "program": "dft", "energy_above_hull_meV_per_atom": 10, "band_gap_eV": 0.0, "magnetic_order": "none"}, "run_times": {"this_property": ["HSE06 single point with band energies (22 atoms, 32 k-points, bands at 5 k-points): 95 s on 32 vCPUs (Intel Xeon)."]}}